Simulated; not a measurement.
{"formula": "Co3Al3Si4", "space_group": "Im-3m", "property": "relaxed structure and formation energy", "method": {"name": "r²SCAN", "program": "dft", "known_error": "On alloys and other crystals with few anions or none in our tests, it missed measured formation enthalpies by 0.05 eV per atom and volumes by 1.5% on average. Its competing phases and elements may have used one too. Put on one zero, their energies agreed within 0.13 meV per atom in nine of ten, but about one magnetic run in fifty ended in another state."}, "notes": ["A learned potential took the relaxation's first steps, and DFT finished it. No distortion of lower symmetry was looked for, except any that an order of spins or orbitals brings, so the crystal may be unstable against one.", "The hull is built from a list of measured and predicted phases of these elements, in the same method. Most of those were relaxed by a learned potential and then loosely by DFT, which in a few left the potential's cell as it was.", "In our tests the cohesive energies of 22 transition metals missed by 0.4 eV per atom on average, and a compound carries its elements' errors in proportion.", "The states at the Fermi level are averaged over about 0.1 eV.", "The formation energy is relative to ferromagnetic fcc Co (lower in r²SCAN than its usual form), fcc Al and diamond Si.", "Our list of phases has no other structure of this formula, so none was compared.", "The relaxed crystal is itself among the listed phases, one from the Materials Project.", "r²SCAN puts the magnetic metals Cr, Fe and Co too low in energy beside many of their compounds, so one that has been made can seem unstable, most of all where that element is among its competing phases. In our tests, the formation energies of CoSb, Co₂P, Zr₂Co, HfCo₂, FeGe, FeSi and Cr₃Si lay about 0.1 to 0.2 eV per atom above measured ones, but those of Pt's alloys with Cr or Fe (CrPt₃, FePt, FePt₃ and Fe₃Pt) lay about as far below."], "values": {"formation_energy_eV_per_atom": -0.352, "energy_above_hull_meV_per_atom": 41, "cohesive_energy_eV_per_atom": 4.71, "band_gap_eV": 0.0, "states_at_fermi_level_per_eV_per_atom": 0.27, "unenhanced_sommerfeld_coefficient_mJ_per_K2_per_mol_of_atoms": 0.63, "density_g_per_cm3": 4.73, "volume_Å3_per_atom": 12.98, "magnetic_order": "none", "dimensions_of_bonding": 3, "is_polar": false, "nearest_neighbours_Å": {"Co–Si": 2.3, "Co–Al": 2.41}, "neighbours": {"Co": "4 Si at 2.30 Å, 4 Al at 2.41 Å and 1 Co at 2.65 Å", "Al": "4 Co at 2.41 Å, 4 Al at 2.84 Å and 8 Si at 3.10 Å", "Si": "3 Co at 2.30 Å, 4 Si (1 at 2.48 and 3 at 2.59 Å) and 6 Al at 3.10 Å"}, "lowest_mixture_of_other_formulas": [{"formula": "Co6Al11Si6", "space_group": "P2_1/c", "share_of_atoms": 0.46, "formation_energy_eV_per_atom": -0.366}, {"formula": "CoSi2", "space_group": "Fm-3m", "share_of_atoms": 0.38, "formation_energy_eV_per_atom": -0.401, "structure_is_from": "the Materials Project"}, {"formula": "Co2Al3Si", "space_group": "Fd-3m", "share_of_atoms": 0.16, "formation_energy_eV_per_atom": -0.447, "structure_is_by_analogy": true}], "energy_above_that_mixture_meV_per_atom": 41}, "structure": {"cell": {"a": 8.037}, "sites": [["Co", "12e", 0.3349, 0, 0], ["Al", "12d", 0.25, 0, 0.5], ["Si", "16f", 0.1608, 0.1608, 0.1608]], "relaxed_in": "r²SCAN", "before_relaxation": {"source": "a calculated one from the Materials Project", "space_group": "Im-3m", "cell": {"a": 8.03}, "sites": [["Co", "12e", 0.335, 0, 0], ["Al", "12d", 0.25, 0, 0.5], ["Si", "16f", 0.161, 0.161, 0.161]]}}, "notes_on_the_results": {"notes": ["No lower state came from starting with parallel or opposed spins.", "Its electrons could fill whole bands, but these overlap the next by at least 0.72 eV."]}, "run_times": {"relaxation_and_ground_state": ["The learned potential PET-OMat, first guess at the structure, which DFT may not use (20 atoms): 8 s on 4 vCPUs (Intel Xeon).", "r²SCAN single point, 11 runs: from 7 s (20 atoms, 5×5×5 k-mesh, light settings) to 72 s (20 atoms, 5×5×5 k-mesh, spin-polarised, light settings) on 4 vCPUs, summing to 4.0 min.", "r²SCAN relaxation (20 atoms, 6×6×6 k-mesh, 5 steps): 12 s on 4 vCPUs (AMD EPYC 9R45).", "r²SCAN single point with band energies (20 atoms, 6×6×6 k-mesh, bands at 50 k-points): 11 s on 16 vCPUs (Intel Xeon).", "Together these used 20 vCPU-minutes."]}}